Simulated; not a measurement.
{"formula": "MgAg7Ga2Sn2", "space_group": "Cmmm", "property": "optical response and colour of a metal", "method": {"name": "r²SCAN", "program": "dft", "known_error": "In our tests on 21 metals, its reflectance near 633 nm missed the measured one by 4 percentage points in the median, but by 19 to 28 in copper, TiN and AuAl₂, and in an earlier test by 38 in VN."}, "notes": ["The spectrum is that of independent particles, without local fields or spin–orbit coupling. The free electrons' damping isn't calculated, but taken as 0.1 eV. The transitions between bands are smeared by 0.1 eV, and their lifetimes, which would smooth peaks and dips, are left out.", "A reflectance is a flat surface's at normal incidence, and the colour is that of its mirror reflection in daylight. They and ε are means over polarisations. The film is free-standing and has that mean ε, and the sunlight is AM1.5G. The sphere is far smaller than the wavelength, and a value for a range is a mean over photon energy.", "r²SCAN puts the filled d bands of Ag too high, so any transitions from them begin too low, in a true metal by some tenths of an eV.", "The lowest plasmon is taken as the first energy at which ε₁ rises through zero with an ε₂ under 2, or under 5 if that zero is sharp. The strongest peak of energy loss can lie far higher. Over 8 eV ε₁ often grazes zero, so the plasmon can be many eV wide, and another zero could have counted. Its energy hasn't been tested against measurement.", "The remaining notes are on the crystal's structure and ground state.", "r²SCAN puts grey tin, the reference for Sn, about 0.1 eV per atom too far below white tin, the metal (against the real difference in Mehl et al., arXiv:2010.07168). So a metal's formation energy can be about 0.1 eV too high for each Sn atom, as our fit to measured intermetallics also finds, with a wide scatter. That changes its energy above the hull only where elemental Sn is a competing phase."], "caution": "The crystal's structure or ground state is in some doubt; see the notes after the results.", "values": {"unscreened_plasma_energy_of_free_electrons_eV": 7.09, "least_unscreened_plasma_energy_over_polarisations_eV": 6.47, "polarisation_of_plasmon_and_onset": "along a", "lowest_plasmon_eV": 10.39, "interband_onset_eV": null, "reflectance_percent": {"450 nm": 72, "550 nm": 72, "633 nm": 73, "650 nm": 74}, "permittivity_at_633_nm": {"ε1": -19, "ε2": 18}, "interband_ε2": {"0.5 eV": 82, "0.75 eV": 51, "1 eV": 31, "1.25 eV": 27, "1.5 eV": 22, "2 eV": 16, "3 eV": 7.8, "5 eV": 3.7}, "plasmonic_quality_−ε1/ε2_at_633_nm": 1.1, "colour_CIELAB": {"L*": 88, "a*": 0, "b*": 0, "C*": 0}, "sunlight_absorbed_by_an_opaque_piece_percent": 22, "daylight_through_a_10_nm_film_percent": 24, "width_of_hyperbolic_range_eV": 0.0, "absorption_of_a_small_sphere_in_water_um2_per_um3": {"400 to 700 nm": 13, "700 to 1350 nm": 2.8}, "mean_interband_ε2_from_800_to_2500_nm": 39}, "structure": {"cell": {"a": 5.863, "b": 5.896, "c": 13.215}, "sites": [["Mg", "2a", 0, 0, 0], ["Ag", "2b", 0.5, 0, 0], ["Ag", "4h", 0.2603, 0, 0.5], ["Ag", "8m", 0.25, 0.25, 0.1553], ["Ga", "4l", 0, 0.5, 0.3175], ["Sn", "4k", 0, 0, 0.3182]], "relaxed_in": "r²SCAN", "starting_structure": "a calculated one from the Alexandria database"}, "ground_state": {"method": "r²SCAN", "program": "dft", "energy_above_hull_meV_per_atom": 82, "magnetic_order": "none"}, "notes_on_the_results": {"notes": ["The free electrons' plasma energy is 7.09 eV (7.9 along a, 6.8 along b and 6.5 along c). The plasmon is given for light polarised along a, where the crystal conducts best. With the transitions between bands, the lowest plasmon lies at 10.39 eV, where that polarisation's ε₁ rises through zero and ε₂, with the free electrons' part, is 1.1.", "For light polarised along a, the ε₂ of the transitions between bands is already over 1 at 0.3 eV, the lowest energy that is looked at, so no onset is given. A clear window, in which it stays under 1 just above the plasmon, is looked for only where the plasmon lies under 5 eV.", "At 633 nm, by axis, ε is −24 + 16i along a, −27 + 25i along b and −7.2 + 12i along c. Depending on the polarisation, it reflects 81% along a, 79% along b and 61% along c, a contrast of 20 points.", "The absorption of a small sphere of it in water has no strong, clear peak between 0.5 and 5 eV, but rises to 135 μm² per μm³ by 5 eV. The sphere's plasmon needs ε₁ near −3.5 and a small ε₂.", "The remaining notes are on the crystal's structure and ground state.", "The crystal's relaxation moved far from the starting structure.", "The crystal's relaxation began in space group C2/m with 12 atoms in the primitive cell, and ended within 0.03 Å of the higher symmetry of space group Cmmm."]}, "run_times": {"this_property": ["r²SCAN single point with independent-particle optics (12 atoms, 256 k-points, 128-point k-mesh for the optics, 168 bands, k·p interpolation between the k-points): 67 s on 16 vCPUs (Intel Xeon)."]}}